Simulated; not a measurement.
{"formula": "IrVO5", "space_group": "C2/c", "property": "electric field gradients and quadrupole couplings", "method": {"name": "r²SCAN", "program": "dft", "known_error": "These runs use the DFT code's usual PAW data, as the ground state did."}, "notes": ["The gradients are for atoms at rest. Vzz is the tensor's principal value of largest size. A coupling is the size of eQVzz/h, for the isotope's tabulated quadrupole moment Q (Stone, IAEA, INDC(NDS)-0833, 2021). A site's number counts its element's sites in the structure's order.", "Spin–orbit coupling is left out, which can move the gradients at and beside Ir. In our tests it moved some heavy elements' by next to nothing, and Bi's in Bi₂Se₃ by over half.", "The gradients are those of the magnetic state, whose order, uneven filling of the orbitals or slight distortion can give a site a gradient or an asymmetry that the structure's symmetry forbids. Where it makes a site's atoms differ, the largest is given. An NQR line leaves out the hyperfine field of that order, which would split it.", "The gradient at Ir depends on how its open d shell is filled, which spin–orbit coupling, left out here, can change. In our tests on four salts of Fe with nearly degenerate d orbitals, the splittings were mostly 1.6 to 3 times too large.", "The remaining notes are on the crystal's structure and ground state.", "Without a U, r²SCAN can turn an insulating oxide or halide with moments into a metal.", "r²SCAN can give a metal moments that are too large, or that the real one lacks, and can choose the wrong order."], "caution": "Some of these results are doubtful; see the notes after them.", "structure": {"cell": {"a": 7.637, "b": 7.628, "c": 7.215, "beta": 119.27}, "sites": [["Ir", "4a", 0, 0, 0], ["V", "4e", 0, 0.3844, 0.25], ["O", "4e", 0, 0.9535, 0.25], ["O", "8f", 0.0161, 0.2506, 0.4469], ["O", "8f", 0.2065, 0.4809, 0.844]], "relaxed_in": "r²SCAN", "starting_structure": "a calculated one from the Alexandria database"}, "values": {"sites": {"Ir": {"Vzz_1e21_V_per_m2": 16.8, "asymmetry": 0.62, "Vzz_axis": "at 18° to its shortest bond (to O)", "isotope": "191Ir", "quadrupole_coupling_size_MHz": 331, "highest_NQR_line_MHz": 176}, "V": {"Vzz_1e21_V_per_m2": -2.97, "asymmetry": 0.74, "isotope": "51V", "quadrupole_coupling_size_MHz": 3.74, "highest_NQR_line_MHz": 0.754}, "O1": {"Vzz_1e21_V_per_m2": 7.03, "asymmetry": 0.27, "isotope": "17O", "quadrupole_coupling_size_MHz": 4.35, "highest_NQR_line_MHz": 1.29}, "O2": {"Vzz_1e21_V_per_m2": 8.51, "asymmetry": 0.3, "isotope": "17O", "quadrupole_coupling_size_MHz": 5.27, "highest_NQR_line_MHz": 1.55}, "O3": {"Vzz_1e21_V_per_m2": 8.83, "asymmetry": 0.07, "isotope": "17O", "quadrupole_coupling_size_MHz": 5.46, "highest_NQR_line_MHz": 1.64}}}, "ground_state": {"method": "r²SCAN", "program": "dft", "energy_above_hull_meV_per_atom": 64, "magnetic_order": "antiferromagnetic"}, "notes_on_the_results": {"notes": ["By Löwdin's projections in the DFT code, Ir's d orbitals hold 6.68 electrons, and dxy + dx²−y² − (dxz + dyz)/2 − dz² is +0.40, with z along the axis of Vzz. These counts move charge from anions to cations, so they compare only between sites with like neighbours, and to about 0.03 electron. A positive imbalance makes Vzz more positive, but uneven p orbitals, which aren't counted, often outweigh it.", "The gradient at Ir is less sure than the known error says.", "At V, O1, O2 and O3, a coarser mesh of k-points may change the gradient by up to a quarter, or by 0.04 × 10²¹ V/m² where it is small.", "The remaining notes are on the crystal's structure and ground state.", "The moments vanish in a run with spin–orbit coupling, so the magnetic order that is given may exist only without it."]}, "run_times": {"this_property": ["r²SCAN single point with electric field gradients (14 atoms, 1,125 k-points, spin-polarised): 4.3 min on 16 vCPUs (Intel Xeon).", "r²SCAN single point with electric field gradients on a coarser k-mesh as a check (14 atoms, 512 k-points, spin-polarised): 65 s on 16 vCPUs (Intel Xeon).", "r²SCAN single point (14 atoms, 512 k-points, spin-polarised): 99 s on 16 vCPUs (AMD EPYC).", "Together these used 1.9 vCPU-hours."]}}